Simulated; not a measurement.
{"formula": "Bi2FeAlO6", "space_group": "R3", "property": "piezoelectric response", "method": {"name": "r²SCAN+U (U = 2.5 eV on Fe), from the Berry phases and stresses of strained cells, the Born charges and the vibrations at Γ, at 0 K, with those charges from Berry phases, and with the electronic permittivity in HSE06, in its magnetic order and averaged over that order's domains", "program": "dft", "known_error": "In our tests of r²SCAN on three crystals like wurtzite, d₃₃ was 2 to 20% from the measured one, and a soft crystal's coefficients, or those whose electrons' and atoms' parts largely cancel, can be much further off; none of those tests was on a magnet."}, "notes": ["Perturbation theory here doesn't take r²SCAN with spin, so the electronic permittivity, on which k² and g rest in part, is HSE06's. In our tests HSE06's electronic permittivity was 5% below the measured one in MnO, and 7 to 25% below PBEsol+U's in four oxides.", "The coefficients are the independent ones of one structural domain, in Voigt's notation, with x along a and y in the plane of a and b. e is for a held strain, and d for a free crystal. Both change sign in the inverted crystal.", "The values leave out spin–orbit coupling.", "The remaining notes are on the crystal's structure and ground state.", "In our tests on oxides, the gap in r²SCAN with a U missed measured ones by 0.5 eV on average, and was about as often too wide as too narrow.", "r²SCAN+U can choose the wrong magnetic order, or give one to a crystal that really has none."], "structure": {"cell": {"a": 5.488, "c": 13.665}, "sites": [["Bi", "3a", 0, 0, 0], ["Bi", "3a", 0, 0, 0.4974], ["Fe", "3a", 0, 0, 0.2234], ["Al", "3a", 0, 0, 0.7188], ["O", "9b", 0.1143, 0.7755, 0.7861], ["O", "9b", 0.124, 0.3573, 0.2907]], "relaxed_in": "r²SCAN+U (U = 2.5 eV on Fe)", "starting_structure": "a calculated one from the Open Quantum Materials Database"}, "values": {"largest_longitudinal_e_C_per_m2": 5.65, "largest_longitudinal_d_pC_per_N": 91.5, "largest_shear_d_pC_per_N": 180, "size_of_hydrostatic_d_pC_per_N": 28.5, "largest_longitudinal_g_mV_m_per_N": 101, "largest_thickness_coupling_k2_percent": 37.4, "largest_shear_thickness_coupling_k2_percent": 54.1, "largest_clamped_film_e31f_C_per_m2": 6.75, "largest_harvesting_figure_GPa": 49.6, "e_C_per_m2": {"e11": 0.65, "e14": 0.18, "e15": 3.89, "e22": 1.3, "e31": 2.74, "e33": 3.87}, "d_pC_per_N": {"d11": 11.4, "d14": 1.0, "d15": 157, "d22": 42.2, "d31": 5.1, "d33": 18.3}, "elastic_constants_GPa": {"C11": 260, "C12": 121, "C13": 43.5, "C33": 187, "C44": 41.4, "C14": 29.2, "C15": -6.2}}, "ground_state": {"method": "r²SCAN+U", "program": "dft", "energy_above_hull_meV_per_atom": 45, "magnetic_order": "antiferromagnetic"}, "notes_on_the_results": {"notes": ["The longitudinal e is largest in size along (x, y, z) = (−0.12, 0.75, 0.65), at +5.65 C/m². Of that, −0.17 comes from the electrons with the atoms held, and +5.82 from the atoms' shifts.", "A plate's most nearly longitudinal thickness vibration has a coupling k² of up to 37.4%, with the plate's normal along (x, y, z) = (−0.06, 0.67, 0.74). Along it, the static permittivity with the cell held is 40.0, and the stiffness against stretching is 145 GPa. A shear thickness vibration's k² is up to 54.1%, with the normal along (x, y, z) = (0.40, 0.92, 0.00). Its motion is along (x, y, z) = (−0.63, 0.30, 0.72), with an e of 3.79 C/m² in size and a stiffness at zero field of 25.5 GPa. The static permittivity along that normal is 53.9.", "In a film that its substrate holds in the plane, the transverse coefficient e₃₁,f, which is the charge on its faces for a stretch in the plane, is up to 6.75 C/m² in size, with the film's normal along (x, y, z) = (−0.12, 0.99, 0.00). With that normal, e₃₁,f is −6.75 C/m² for a stretch along (x, y, z) = (0.99, 0.12, 0.04), against −0.76 for one across that. Of the −6.75, +0.03 comes from the electrons with the atoms held, and −6.78 from the atoms' shifts. The harvesting figure e₃₁,f²/ε is up to 49.6 GPa, with the normal along (x, y, z) = (−0.11, 0.99, 0.00), where the film's relative permittivity is 104.", "In size, the largest longitudinal d is 91.5 pC/N, along (x, y, z) = (−0.08, 0.87, 0.49). The largest voltage coefficient g of a plate with electrodes on its faces, which is d over the free crystal's permittivity, both along its normal, is 101 mV m/N, along (x, y, z) = (−0.06, 0.69, 0.72). The largest shear coefficient of any cut is 180 pC/N in size, with the field along (x, y, z) = (0.42, 0.91, 0.00), and the shear in a plane that contains the field. The hydrostatic coefficient, which is the polarisation that an equal pressure on all sides gives, is 28.5 pC/N in size. For a field along the polar axis, in whichever sense gives the larger result, the least of the three principal strain coefficients is 5.0 pC/N, so the crystal swells in every direction.", "For comparison, the crystal was relaxed again and calculated wholly in PBEsol, with a U of 3.5 eV on Fe. Its volume there is 1.2% smaller. Its gap on the k-mesh is then 1.97 eV. That gives a largest longitudinal e of 4.81 C/m² and d of 48.8 pC/N. That relaxation, and any run in PBEsol with phonons or Berry phases, count in this record's times, but not in its values."]}, "run_times": {"this_property": ["r²SCAN+U finite-difference Γ-point phonons with their ground state (20 atoms, 64 k-points, spin-polarised): 19 min on 16 vCPUs (Intel Xeon).", "r²SCAN+U single point with Berry-phase polarisation, 74 runs (20 atoms, spin-polarised): from 18 s to 1.7 min (both of those: 144 k-points) on 16 vCPUs, summing to 59 min.", "HSE06 single point (20 atoms, 24 k-points, spin-polarised): 59 s on 16 vCPUs (Intel Xeon).", "HSE06 DFPT permittivity and Born charges with their ground state (20 atoms, 24 k-points, further k-points of its own for the field's response, spin-polarised): 9.3 min on 32 vCPUs (Intel Xeon).", "PBEsol+U single point (20 atoms, 36 k-points, spin-polarised): 17 s on 4 vCPUs (AMD EPYC).", "PBEsol+U single point (20 atoms, 168 k-points, spin-polarised): 22 s on 16 vCPUs (AMD EPYC).", "PBEsol+U relaxation (20 atoms, 36 k-points, spin-polarised, 6 steps): 12 s on 16 vCPUs (AMD EPYC).", "PBEsol+U single point with band energies, 3 runs (20 atoms, 168 k-points, spin-polarised): from 30 s (bands at 38 k-points) to 45 s (bands at 152 k-points) on 16 vCPUs (AMD EPYC), summing to 1.8 min.", "PBEsol+U DFPT Γ-point phonons, permittivity and Born charges with their ground state (20 atoms, 64 k-points, further k-points of its own for the field's response, spin-polarised): 5.3 min on 16 vCPUs (Intel Xeon).", "PBEsol+U single point with Berry-phase polarisation, 13 runs (20 atoms, 180 k-points, spin-polarised): 12 to 57 s each on 16 vCPUs, summing to 7.5 min.", "Together these used 30 vCPU-hours."]}}